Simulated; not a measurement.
{"formula": "PbHgNpBr6", "space_group": "P-31c", "property": "a calculation that gave no result", "of": {"calculation": "the phonons' Boltzmann equation", "settings": {"functional": "r2SCAN", "temperature": 300, "grain": 100}}, "method": {"name": "the phonons' Boltzmann equation, for the crystal as relaxed in r²SCAN+rVV10", "program": "dft"}, "notes": ["The remaining notes are on the crystal's structure and ground state.", "A partly filled 5f shell has several states in r²SCAN, and a calculation can end in one that is up to 0.1 eV per atom above the lowest, with another gap and another ranking of the magnetic orders.", "The ground state's moments on neptunium are the spins alone, without the orbital moments that spin–orbit coupling brings. The real moments on neptunium, and their order, may be quite different, or they may vanish.", "r²SCAN puts the filled 5f levels of neptunium too high and the empty ones too low, so the real gap may be much wider than r²SCAN's, as it was by 1.5 to 2 eV in our tests of three dioxides.", "r²SCAN+rVV10 can choose the wrong magnetic order, or give one to a crystal that really has none."], "caution": "The crystal's structure or ground state is in some doubt; see the notes after the results.", "structure": {"cell": {"a": 7.612, "c": 14.004}, "sites": [["Pb", "2c", "1/3", "2/3", 0.25], ["Hg", "2b", 0, 0, 0], ["Np", "2d", "2/3", "1/3", 0.25], ["Br", "12i", 0.0243, 0.3849, 0.6339]], "relaxed_in": "r²SCAN+rVV10", "starting_structure": "a calculated one from the Alexandria database"}, "ground_state": {"method": "r²SCAN+rVV10", "program": "dft", "energy_above_hull_meV_per_atom": 154, "magnetic_order": "antiferromagnetic", "kind_of_order_is_decided_in_this_method": false}, "notes_on_the_results": {"notes": ["The conductivity isn't settled, since in 2 of the first 2 pairs of displaced supercells the electrons settled with other magnetic moments than the crystal's at rest.", "The remaining notes are on the crystal's structure and ground state.", "The crystal's relaxation moved far from the starting structure.", "The crystal's strongest bonds, judged by their lengths, formed layers before its relaxation, and now form a three-dimensional network.", "The magnetic order is undecided, since the lowest states are too close to rank with confidence. The spins lie 7.6 Å or more apart and hardly couple, so they would be paramagnetic at all but the lowest temperatures.", "The gap depends on the order: in r²SCAN+rVV10 and on the same k-points, another state, with a net moment of 3.0 μB per formula unit, has a gap that is 0.06 eV narrower."]}, "run_times": {"this_calculation": ["Drawing of randomly displaced supercells: 1 s on 4 vCPUs (Intel Xeon).", "r²SCAN+rVV10 single point, with its SCF unconverged, 3 runs (spin-polarised): from 22 min (54 atoms, 6 k-points) to 36 min (90 atoms, 2 k-points) on 16 vCPUs (Intel Xeon), summing to 92 min.", "r²SCAN+rVV10 single point, 2 runs (90 atoms, 2 k-points, spin-polarised): 45 to 62 min each on 32 vCPUs.", "r²SCAN+rVV10 single point, 2 runs (54 atoms, 6 k-points, spin-polarised): 47 to 74 min each on 16 vCPUs.", "Together these used 114 vCPU-hours."]}}